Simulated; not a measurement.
{"formula": "Cu2TaSe4", "space_group": "P-42m", "property": "plasma frequency and Fermi velocity", "method": {"name": "r²SCAN+rVV10", "program": "The DFT code and BoltzTraP2 26.3.1", "known_error": "In our tests on 28 metals, its plasma frequencies missed the measured ones by 13% in the median and were mostly too high, most of all in the magnets Fe and FeSn, at 1.7 and 2.6 times the measured."}, "notes": ["BoltzTraP2 interpolated the bands from 125 irreducible k-points. The sums over the Fermi surface are at 300 K, without spin–orbit coupling. The plasma frequency is Drude's, unscreened. All electrons are taken to have one mean free path λ, which isn't calculated. Correlations that make electrons heavier are left out.", "These are the figures of the magnetic order that is given, and can change much with that order."], "caution": "The crystal's structure or ground state is in some doubt; see the notes after the results.", "structure": {"cell": {"a": 5.703, "c": 5.178}, "sites": [["Cu", "2e", 0.5, 0, 0], ["Ta", "1a", 0, 0, 0], ["Se", "4n", 0.2513, 0.2513, 0.2553]], "relaxed_in": "r²SCAN+rVV10", "starting_structure": "a calculated one from the Alexandria database"}, "values": {"plasma_frequency_eV": 1.69, "rms_fermi_velocity_1e5_m_per_s": 2.15, "resistivity_times_mean_free_path_1e-16_ohm_m2": 40.2, "lowest_plasma_frequency_eV": 1.67, "highest_plasma_frequency_eV": 1.71, "resistivity_times_mean_free_path_along_best_axis_1e-16_ohm_m2": 36.1, "resistivity_times_mean_free_path_along_worst_axis_1e-16_ohm_m2": 42.5, "spin_polarisation_of_current_percent": -38}, "ground_state": {"method": "r²SCAN+rVV10", "program": "dft", "energy_above_hull_meV_per_atom": 89, "magnetic_order": "ferromagnetic", "kind_of_order_is_decided_in_this_method": false}, "notes_on_the_results": {"notes": ["The plasma frequency is 1.67 eV in the ab plane and 1.71 along c, with a root mean square of 1.69.", "The resistivity times λ is 42.5 × 10⁻¹⁶ Ω m² in the ab plane and 36.1 along c, with a harmonic mean of 40.2.", "The mean plasma frequency is 0.94 eV for the majority spin and 1.40 eV for the minority spin, which add in squares. In these sums the two spins have 0.21 and 0.36 states per eV and atom, with root-mean-square velocities of 1.97 and 2.25 × 10⁵ m/s. With one relaxation time, the current's spin polarisation is 38%, in favour of the minority spin.", "The remaining notes are on the crystal's structure and ground state.", "The magnetic order is undecided, since the lowest states are too close to rank with confidence. DFT often gives a metal weak moments that the real one lacks, so this one's may not be real."]}, "run_times": {"this_property": ["r²SCAN+rVV10 single point with band energies, 3 runs (7 atoms, 504 k-points, spin-polarised): from 30 s (bands at 125 k-points) to 51 s (bands at 320 k-points) on 16 vCPUs (Intel Xeon), summing to 2.0 min.", "BoltzTraP2, band interpolation and Boltzmann transport, 2 runs (7 atoms, 6 bands): 4 s (58 irreducible k-points) and 4 s (125 irreducible k-points) on 4 vCPUs (AMD EPYC).", "Together these used 32 vCPU-minutes."]}}